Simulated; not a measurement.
{"formula": "TaMo2O6", "space_group": "P4_2nm", "property": "phonon spectrum", "method": {"name": "harmonic phonons by finite displacements in r²SCAN+U", "program": "Our DFT code for the forces and phonopy 4.13 for the interpolation, with our own scripts for the force constants and sums", "known_error": "In our tests of r²SCAN, 11 of 136 crystals with a measured structure had an imaginary mode, and in 7 crystals whose lowest mode was at 20i to 73i cm⁻¹, VASP's lay within 9 cm⁻¹ of it."}, "notes": ["The force constants are from frozen waves at 8 distinct wavevectors, on a superlattice that is at least 13 Å across.", "The LO–TO splitting is from Born charges and ε∞ found by perturbation theory in our DFT code with PBEsol+U, on the crystal as relaxed in PBEsol+U, with a U of 4.38 eV on Mo, so the longitudinal modes and the highest frequency are less sure than the rest.", "The zone's boundary is listed only where a wave doubles the cell.", "The dispersion's lines are in the reciprocal axes of the conventional cell, and run from Γ up to the wave that doubles the primitive cell. A point with * is interpolated, which is least sure for the lowest branches, and can make a real mode imaginary. At ζ = 0 the longitudinal modes have their shift for that direction.", "A negative frequency is an imaginary one.", "The values leave out spin–orbit coupling.", "The remaining notes are on the crystal's structure and ground state.", "The gap in r²SCAN+U may be too narrow, but a U on Mo or W can also open a gap in a crystal that is really a metal.", "r²SCAN+U can choose the wrong magnetic order, or give one to a crystal that really has none.", "With a U, an order of the d orbitals can distort a crystal far more than it really does."], "caution": "Some of these results are doubtful; see the notes after them.", "structure": {"cell": {"a": 4.763, "c": 9.396}, "sites": [["Ta", "2a", 0, 0, 0], ["Mo", "2a", 0, 0, 0.3331], ["Mo", "2a", 0, 0, 0.664], ["O", "4c", 0.1898, 0.1898, 0.1588], ["O", "4c", 0.2012, 0.2012, 0.8394], ["O", "4c", 0.2064, 0.2064, 0.4931]], "relaxed_in": "r²SCAN+U (U = 2.7 eV on Mo)", "starting_structure": "a calculated one from the Alexandria database"}, "values": {"has_imaginary_modes": true, "most_imaginary_frequency_cm-1": -207, "most_imaginary_at": "Γ", "highest_frequency_cm-1": 808, "optical_frequencies_at_gamma_cm-1": [-207, -207, 94, 94, 136, 150, 168, 168, 215, 215, 215, 224, 235, 241, 241, 244, 252, 263, 263, 275, 284, 284, 303, 303, 317, 348, 348, 383, 388, 392, 426, 426, 434, 434, 443, 485, 492, 492, 522, 537, 537, 552, 581, 583, 583, 613, 616, 672, 713, 797, 808], "frequencies_at_zone_boundary_cm-1": {"Z": [-196, -196, 61, 61, 86, 86, 122, 122, 146, 146, 172, 172, 193, 193, 201, 201, 258, 258, 266, 266, 273, 273, 282, 282, 294, 294, 302, 302, 346, 346, 388, 388, 425, 425, 447, 447, 462, 462, 488, 488, 535, 535, 536, 536, 583, 583, 593, 593, 615, 615, 714, 714, 803, 803], "M": [-46, -46, 85, 85, 112, 112, 129, 129, 150, 150, 179, 179, 218, 218, 228, 228, 240, 240, 242, 242, 266, 266, 282, 282, 319, 319, 320, 320, 367, 367, 382, 382, 407, 407, 440, 440, 453, 453, 464, 464, 492, 492, 521, 521, 536, 536, 589, 589, 664, 664, 703, 703, 794, 794], "A": [-35, -35, 83, 83, 124, 124, 138, 138, 140, 146, 187, 199, 209, 209, 230, 230, 235, 250, 260, 260, 264, 264, 270, 277, 285, 290, 318, 318, 363, 363, 394, 394, 399, 433, 444, 444, 455, 457, 457, 466, 491, 491, 509, 530, 533, 533, 589, 589, 662, 665, 692, 716, 791, 797], "X": [83, 83, 124, 124, 125, 125, 143, 143, 163, 163, 179, 179, 213, 213, 228, 228, 252, 252, 270, 270, 276, 276, 287, 287, 298, 298, 321, 321, 337, 337, 379, 379, 398, 398, 426, 426, 460, 460, 500, 500, 506, 506, 546, 546, 565, 565, 621, 621, 658, 658, 674, 674, 794, 794], "R": [84, 84, 117, 117, 132, 132, 147, 147, 168, 168, 187, 187, 202, 202, 231, 231, 243, 243, 253, 253, 274, 274, 288, 288, 294, 294, 313, 313, 346, 346, 370, 370, 409, 409, 442, 442, 461, 461, 481, 481, 519, 519, 548, 548, 562, 562, 621, 621, 657, 657, 677, 677, 792, 792]}, "dispersion_cm-1": {"(ζ, 0, 0)": {"ζ = 0": [-207, -122, 0, 0, 0, 93, 93, 136, 150, 168, 187, 215, 215, 219, 224, 235, 241, 244, 246, 252, 263, 269, 275, 284, 284, 303, 303, 317, 348, 366, 383, 388, 392, 426, 426, 434, 438, 443, 485, 492, 513, 522, 537, 552, 581, 582, 583, 613, 616, 672, 705, 713, 797, 808], "ζ = 1/4*": [-94, 34, 90, 92, 100, 105, 118, 129, 154, 157, 188, 191, 198, 201, 208, 246, 253, 257, 262, 264, 273, 275, 278, 282, 291, 296, 305, 323, 338, 360, 374, 385, 388, 422, 426, 434, 445, 453, 490, 502, 515, 516, 525, 536, 577, 577, 601, 623, 625, 663, 695, 696, 793, 804], "ζ = 1/2": [83, 83, 124, 124, 125, 125, 143, 143, 163, 163, 179, 179, 213, 213, 228, 228, 252, 252, 270, 270, 276, 276, 287, 287, 298, 298, 321, 321, 337, 337, 379, 379, 398, 398, 426, 426, 460, 460, 500, 500, 506, 506, 546, 546, 565, 565, 621, 621, 658, 658, 674, 674, 794, 794]}, "(ζ, ζ, 0)": {"ζ = 0": [-207, -122, 0, 0, 0, 93, 93, 136, 150, 168, 187, 215, 215, 219, 224, 235, 241, 244, 246, 252, 263, 269, 275, 284, 284, 303, 303, 317, 348, 366, 383, 388, 392, 426, 426, 434, 438, 443, 485, 492, 513, 522, 537, 552, 581, 582, 583, 613, 616, 672, 705, 713, 797, 808], "ζ = 1/4": [-100, 68, 73, 94, 108, 118, 135, 142, 146, 175, 177, 179, 206, 214, 218, 223, 235, 255, 267, 268, 276, 282, 284, 288, 294, 297, 319, 322, 331, 370, 371, 384, 395, 417, 431, 434, 444, 454, 488, 491, 497, 509, 525, 535, 563, 585, 586, 607, 648, 664, 682, 708, 792, 799], "ζ = 1/2": [-46, -46, 85, 85, 112, 112, 129, 129, 150, 150, 179, 179, 218, 218, 228, 228, 240, 240, 242, 242, 266, 266, 282, 282, 319, 319, 320, 320, 367, 367, 382, 382, 407, 407, 440, 440, 453, 453, 464, 464, 492, 492, 521, 521, 536, 536, 589, 589, 664, 664, 703, 703, 794, 794]}, "(0, 0, ζ)": {"ζ = 0": [-207, -207, 0, 0, 0, 93, 93, 136, 150, 168, 168, 215, 215, 215, 235, 241, 241, 244, 248, 252, 263, 263, 276, 284, 284, 303, 303, 317, 348, 348, 383, 392, 426, 426, 434, 434, 443, 485, 492, 492, 518, 537, 537, 552, 581, 583, 583, 595, 613, 620, 707, 713, 797, 808], "ζ = 1/4*": [-202, -202, 35, 35, 64, 93, 93, 146, 154, 158, 158, 194, 202, 202, 205, 230, 251, 251, 263, 263, 267, 270, 280, 280, 283, 302, 302, 311, 347, 347, 385, 391, 425, 425, 441, 441, 448, 477, 490, 490, 525, 536, 536, 546, 583, 583, 586, 595, 613, 618, 710, 714, 799, 807], "ζ = 1/2": [-196, -196, 61, 61, 86, 86, 122, 122, 146, 146, 172, 172, 193, 193, 201, 201, 258, 258, 266, 266, 273, 273, 282, 282, 294, 294, 302, 302, 346, 346, 388, 388, 425, 425, 447, 447, 462, 462, 488, 488, 535, 535, 536, 536, 583, 583, 593, 593, 615, 615, 714, 714, 803, 803]}}, "density_of_states": {"bin_width_cm-1": 50, "percent_of_modes": [1, 5, 8, 9, 7, 15, 7, 6, 7, 7, 7, 5, 3, 5, 1, 3, 1], "percent_imaginary": 1.5}, "mean_frequency_cm-1": null, "zero_point_energy_meV_per_atom": null, "vibrational_entropy_J_per_K_mol_atoms": null, "isochoric_heat_capacity_J_per_K_mol_atoms": null}, "ground_state": {"method": "r²SCAN+U", "program": "our DFT code", "energy_above_hull_meV_per_atom": 16, "magnetic_order": "antiferromagnetic"}, "notes_on_the_results": {"notes": ["There are imaginary modes at 6 of the 8 wavevectors that were calculated. The lowest calculated mode is 207i cm⁻¹ at Γ. It has 76% of its kinetic energy on O, 13% on Ta and 11% on Mo. O moves furthest. So the crystal would distort at 0 K, unless zero-point motion prevents it. Heat can make such a structure stable, which harmonic phonons can't show.", "The optical frequencies at Γ are without the shift of the longitudinal modes, which takes none above the highest.", "The sums over the modes don't count as values, since they need every mode to be real. With every imaginary mode, which is 1.5% of all, taken as a real one of the same size, the sums over the zone give a mean frequency of 360 cm⁻¹, a zero-point energy of 67.0 meV per atom, and at 298 K an entropy of 18.9 and a heat capacity of 19.0 J/(K·mol of atoms). The lowest gap in the spectrum runs from 716 to 791 cm⁻¹.", "The forces are those of its calculated antiferromagnetic order at 0 K.", "Its d or f orbitals are ordered, and how its modes split depends on which of their states the search found.", "The remaining notes are on the crystal's structure and ground state.", "The crystal's relaxation began in space group P4_2/mnm with 18 atoms in the primitive cell, and didn't keep that symmetry.", "A U works against bonds between atoms of Mo or W, and favours moments in their place. In this crystal, atoms of Mo or W have moments, and their polyhedra share edges or faces. Not all such neighbours really bond. But if these do, their moments, their couplings and the gap may be false, and a form with shorter bonds may be more stable. An oxide may also seem much more stable than it is: of 36 with such moments, the U lowered the energy above the hull in 28, and by over 100 meV per atom in 11."]}, "run_times": {"this_property": ["Our DFT code, r²SCAN+U single point, 75 runs (spin-polarised): from 53 s (18 atoms, 432 k-points) to 5.2 min (36 atoms, 6×6×6 k-mesh) on 16 vCPUs (AMD EPYC), summing to 4.3 h.", "Our DFT code, r²SCAN+U single point, 34 runs (72 atoms, 108 k-points, spin-polarised): 4.1 to 6.2 min each on 32 vCPUs (AMD EPYC), summing to 2.9 h.", "Our DFT code, PBEsol+U single point, 4 runs (18 atoms, spin-polarised): from 13 s (32 k-points, light settings) to 24 s (75 k-points) on 4 vCPUs (AMD EPYC), summing to 73 s.", "Our DFT code, PBEsol+U search for the lowest filling of the orbitals, 2 runs (18 atoms, 18 k-points, spin-polarised, light settings): 10 to 63 s each on 4 vCPUs (AMD EPYC).", "Our DFT code, PBEsol+U relaxation, 2 runs (18 atoms, spin-polarised): 18 s (192 k-points, 2 steps) and 21 s (75 k-points, 9 steps) on 16 vCPUs (AMD EPYC).", "Our DFT code, PBEsol+U single point with band energies, 6 runs (18 atoms, 192 k-points, spin-polarised): from 14 s to 22 s (both of those: bands at 18 k-points) on 16 vCPUs (AMD EPYC), summing to 1.8 min.", "Our DFT code, PBEsol+U DFPT permittivity and Born charges with their ground state (18 atoms, 100 k-points, 400-point k-mesh for the field's response in a reduced basis, spin-polarised): 3.7 min on 16 vCPUs (AMD EPYC).", "phonopy, phonon spectrum and thermal properties from given force constants (18 atoms): 5 s on 4 vCPUs (Intel Xeon).", "phonopy, phonon density of states from given force constants (18 atoms): 1 s on 4 vCPUs (Intel Xeon).", "phonopy, phonon dispersion from given force constants (18 atoms): 1 s on 4 vCPUs (Intel Xeon).", "Together these used 164 vCPU-hours."]}}